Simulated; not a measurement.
{"formula": "La2NiSb", "space_group": "Pnma", "property": "plasma frequency and Fermi velocity", "method": {"name": "r²SCAN+rVV10", "program": "The DFT code and BoltzTraP2 26.3.1", "known_error": "In our tests on 28 metals, its plasma frequencies missed the measured ones by 13% in the median and were mostly too high, most of all in the magnets Fe and FeSn, at 1.7 and 2.6 times the measured."}, "notes": ["BoltzTraP2 interpolated the bands from 240 irreducible k-points. The sums over the Fermi surface are at 300 K, without spin–orbit coupling. The plasma frequency is Drude's, unscreened. All electrons are taken to have one mean free path λ, which isn't calculated. Correlations that make electrons heavier are left out.", "These are the figures of the magnetic order that is given, and can change much with that order."], "caution": "Some of these results are doubtful; see the notes after them.", "structure": {"cell": {"a": 8.239, "b": 4.565, "c": 11.73}, "sites": [["La", "4c", 0.0377, 0.25, 0.1994], ["La", "4c", 0.2813, 0.25, 0.9503], ["Ni", "4c", 0.4366, 0.25, 0.5196], ["Sb", "4c", 0.1719, 0.25, 0.6572]], "relaxed_in": "r²SCAN+rVV10", "starting_structure": "a calculated one from the Open Quantum Materials Database"}, "values": {"plasma_frequency_eV": 0.81, "rms_fermi_velocity_1e5_m_per_s": 1.69, "resistivity_times_mean_free_path_1e-16_ohm_m2": 140, "lowest_plasma_frequency_eV": 0.62, "highest_plasma_frequency_eV": 0.97, "resistivity_times_mean_free_path_along_best_axis_1e-16_ohm_m2": 104, "resistivity_times_mean_free_path_along_worst_axis_1e-16_ohm_m2": 213}, "ground_state": {"method": "r²SCAN+rVV10", "program": "dft", "energy_above_hull_meV_per_atom": 0, "magnetic_order": "antiferromagnetic"}, "notes_on_the_results": {"notes": ["The plasma frequency is 0.97 eV along b, 0.79 along c and 0.62 along a, with a root mean square of 0.81.", "The resistivity times λ is 104 × 10⁻¹⁶ Ω m² along b, 142 along c and 213 along a, with a harmonic mean of 140.", "In this method it has few carriers, whose number rests on a slight overlap of the bands, so these figures are only rough.", "The remaining notes are on the crystal's structure and ground state.", "Only some starts reach its moments, and DFT often gives such a metal moments that the real one lacks, so this one's may not be real."]}, "run_times": {"this_property": ["r²SCAN+rVV10 single point with band energies, 5 runs (16 atoms, 192 k-points, spin-polarised): from 3.3 min (bands at 40 k-points) to 6.0 min (bands at 320 k-points) on 16 vCPUs (AMD EPYC), summing to 24 min.", "BoltzTraP2, band interpolation and Boltzmann transport, 3 runs (16 atoms, 16 bands): from 2 s (40 irreducible k-points) to 3 s (240 irreducible k-points) on 4 vCPUs (AMD EPYC), summing to 7 s.", "Together these used 6.5 vCPU-hours."]}}